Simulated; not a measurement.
{"material": "amorphous SiO₂/largely crystalline HfO₂ with an oxide layer of 75% Ta and 25% Al", "family": "dipole layers between amorphous silica and largely crystalline hafnia", "design": {"dopant": "Al", "codopant": "Ta", "share": 75}, "added_cations_1e14_per_cm2": {"Al": 1.81, "Ta": 5.44}, "method": "Learned potentials made this structure. NEP89 quenched the two films, and PET-MAD relaxed them, and then, with every mass set to 25 u, melted the middle of the stack at 5000 K, held it at 3200 K for 4.5 ps, cooled it to 1400 K in 9 ps and then to 100 K, and relaxed it. r²SCAN at 500 eV (PAW, Γ point, dipole correction) then relaxed it for up to 12 steps, towards 0.12 eV/Å. Atoms tagged 0 stayed where the potentials put them, and those tagged 2 moved as one body. The undoped stacks' and crystalline oxides' values were calculated beforehand in the DFT code, with the same PAW files. A threshold shift is the vacuum step of a blank, which is the same stack with a layer of HfO₂, less this stack's.", "check_against_measurements": "This method missed its check: for six elements, differences between mean shifts were 0.32 V off, where 0.25 was allowed and predicting no change gives 0.44. That supports a large change's direction, and not its size. The other quantities are unchecked. Measured with Al alone, in other stacks: +40 mV for each 10¹⁴/cm² (Suarez-Segovia et al., IEEE Electron Device Letters), and +0.12 V for 0.56 nm of its oxide (Zheng et al., IEEE Transactions on Electron Devices, 2022).", "limits": "There is no silicon channel, gate metal or fixed charge, and the layer was put at the interface by hand. The potentials have no explicit long-range electrostatics. PET-MAD's energies favour large dipoles more than r²SCAN's do, so it probably exaggerates differences between layers. The slab's free faces can set its gap. The melt's height is fixed by an assumed volume for each oxide, which the added thickness mostly repeats.", "note": "This is one small glass. Its step scatters from glass to glass by 0.6 to 1.2 V, depending on the layer, so only the mean of many is a prediction. A state's shares are as the DFT code divides it among the atoms, and another division would give other shares.", "zero_of_the_shifts": "The blank only adds HfO₂ to HfO₂, which should shift nothing, yet its vacuum step lies 0.26 ± 0.05 V from that of the stack with no layer, for an unknown cause. So the zero of these shifts is unsure by about that much, and those from the blank were mostly more negative than the measured ones.", "threshold_shift_of_all_cells_V": {"mean": 0.017, "standard_error": 0.079, "cells": 126, "mean_from_the_stack_with_no_layer": 0.278}, "r2SCAN": {"vacuum_step_hafnia_less_silica_eV": -1.952, "slab_gap_eV": 3.841, "highest_filled_state_shares": {"O": 0.96, "Si": 0.02, "Hf": 0.01, "Ta": 0.0, "Al": 0.01}, "lowest_empty_state_shares": {"O": 0.35, "Si": 0.0, "Hf": 0.06, "Ta": 0.58, "Al": 0.0}, "threshold_shift_V": 0.946, "largest_force_left_eV_per_angstrom": 0.108, "dopants": {"Al": {"effective_coordination_number": 4.08, "oxygen_bond_angstrom": 1.773, "share_of_its_oxygens_on_Si": 0.44, "share_of_its_oxygens_on_Hf": 0.56}, "Ta": {"effective_coordination_number": 4.79, "oxygen_bond_angstrom": 1.915, "share_of_its_oxygens_on_Si": 0.42, "share_of_its_oxygens_on_Hf": 0.46}}, "Si_O_Si_bridges": 40, "oxygens_on_one_Si": 16, "O_O_bonds": 0}, "structure_from_the_learned_potentials": {"cell_angstrom": [10.5, 10.5, 30.0], "elements": "O Si O Si O O O O O O Si O Si O O O O Si O Si O O O Si O O Si O O O O Si Si Si O O Si O Si O O O O O O O Si Si Si O Si O Si Si O Si O O O O Si O Si Si O O O O O O Si O O Hf O O Hf Hf Hf Hf O Hf O O Hf O Hf Hf Hf Hf O Hf O O O Hf O O Hf Hf O O O O O O O O O O O Hf Hf O O O O O Hf O Hf Hf O Hf Hf O O O Hf O O O O O O O Hf O O O O O O O O O Ta O O O O Al Ta Al O O O O O O Ta O O Ta Ta O O O O Ta", "tags": "01110011101001001010010001100110000011100011000111010000011110111111101121121222211212222111122112211222212212121121222121121112222112111112121111111111111111111111111111", "positions_angstrom": [[3.092, 1.121, 7.859], [0.408, 8.364, 11.734], [5.382, 6.213, 9.942], [5.55, 7.71, 10.588], [2.183, 6.984, 6.067], [3.866, 6.94, 8.108], [1.523, 2.189, 9.822], [0.104, 7.092, 10.787], [5.288, 2.269, 12.184], [9.058, 6.115, 8.777], [3.049, 9.565, 10.714], [5.565, 9.463, 7.7], [1.804, 0.98, 8.824], [10.307, 3.076, 11.69], [3.583, 2.873, 6.044], [0.832, 9.074, 6.706], [8.621, 1.085, 10.321], [8.568, 6.41, 7.266], [2.038, 10.061, 9.558], [7.041, 9.083, 8.262], [3.903, 4.361, 8.342], [0.05, 7.868, 13.267], [1.005, 6.893, 8.379], [4.42, 4.039, 6.827], [9.868, 6.897, 6.377], [5.731, 7.672, 12.234], [5.448, 1.092, 11.169], [9.535, 0.22, 5.698], [8.294, 2.97, 8.327], [0.496, 4.651, 9.754], [4.12, 8.431, 10.354], [8.001, 0.454, 6.23], [0.483, 0.132, 6.432], [3.167, 1.306, 6.253], [6.786, 10.088, 5.493], [8.024, 4.979, 6.644], [2.936, 5.205, 11.855], [4.436, 5.046, 12.317], [8.786, 3.298, 12.14], [7.524, 7.674, 7.508], [7.779, 2.079, 6.052], [0.487, 0.898, 7.879], [6.752, 8.589, 9.821], [8.476, 1.871, 12.898], [7.997, 10.326, 7.76], [5.934, 3.531, 7.034], [3.774, 6.914, 6.464], [7.703, 2.293, 9.726], [1.004, 3.431, 10.691], [1.961, 8.915, 11.772], [7.532, 3.424, 6.976], [2.04, 6.072, 12.89], [3.947, 5.738, 9.215], [5.308, 9.598, 6.103], [4.627, 8.132, 5.752], [0.841, 7.464, 6.855], [4.285, 0.281, 5.686], [6.165, 1.668, 9.772], [3.996, 0.351, 11.056], [9.856, 9.55, 11.409], [0.399, 1.41, 16.269], [4.343, 5.45, 5.999], [0.039, 6.173, 9.457], [5.769, 7.429, 13.844], [7.818, 3.478, 10.851], [9.464, 2.088, 15.821], [2.236, 3.767, 11.667], [2.84, 5.859, 10.362], [0.31, 1.118, 17.822], [1.712, 0.873, 5.621], [7.514, 4.981, 14.196], [0.397, 0.057, 15.364], [3.779, 3.128, 22.501], [6.667, 8.398, 19.01], [10.492, 1.35, 20.344], [8.979, 8.374, 24.455], [9.256, 6.164, 17.046], [10.276, 3.123, 24.083], [2.365, 8.376, 22.982], [5.028, 3.124, 24.085], [6.5, 10.124, 22.693], [6.714, 1.389, 19.007], [8.158, 7.154, 18.598], [9.028, 6.623, 22.497], [9.294, 10.221, 20.454], [8.979, 1.376, 24.455], [10.276, 6.623, 24.083], [10.277, 10.123, 24.084], [7.613, 1.374, 22.98], [1.281, 4.846, 18.596], [3.012, 6.234, 18.431], [3.795, 2.966, 20.358], [5.554, 3.328, 19.402], [9.028, 10.122, 22.498], [3.73, 8.377, 24.459], [6.038, 5.031, 18.461], [8.111, 4.721, 15.702], [3.73, 4.88, 24.459], [2.364, 4.877, 22.984], [3.745, 6.759, 20.331], [0.07, 6.508, 18.559], [0.92, 4.874, 24.505], [3.73, 1.377, 24.458], [8.98, 4.875, 24.456], [1.251, 6.626, 22.694], [3.659, 8.431, 16.612], [9.03, 3.124, 22.497], [6.173, 8.373, 24.503], [10.304, 4.253, 17.362], [6.501, 3.123, 22.694], [1.648, 2.374, 15.954], [5.027, 10.123, 24.084], [3.521, 2.845, 16.072], [7.701, 8.267, 20.831], [6.172, 1.373, 24.506], [7.925, 4.819, 18.034], [1.25, 3.124, 22.696], [1.251, 10.126, 22.695], [7.614, 4.874, 22.98], [2.577, 8.318, 20.91], [2.363, 1.375, 22.984], [9.263, 6.812, 20.295], [2.491, 10.478, 18.809], [7.613, 8.374, 22.98], [3.573, 10.056, 20.314], [2.956, 4.84, 20.729], [5.014, 1.011, 20.009], [3.779, 10.125, 22.5], [5.027, 6.623, 24.083], [6.5, 6.623, 22.693], [3.779, 6.627, 22.499], [8.136, 4.89, 20.832], [7.839, 10.143, 19.032], [0.922, 8.374, 24.507], [7.803, 1.468, 20.864], [2.563, 1.427, 20.889], [9.242, 3.212, 20.478], [4.619, 4.558, 16.965], [0.239, 4.502, 20.218], [0.922, 1.373, 24.507], [3.675, 3.29, 14.308], [6.172, 4.873, 24.505], [4.84, 8.555, 19.8], [10.23, 5.892, 15.188], [5.62, 6.149, 19.991], [4.196, 0.932, 15.935], [1.338, 6.445, 14.608], [6.745, 2.295, 17.073], [5.939, 9.902, 17.597], [4.577, 6.68, 14.732], [9.117, 8.092, 16.175], [1.425, 1.329, 19.168], [4.866, 9.725, 16.119], [4.935, 3.614, 13.15], [6.562, 0.004, 11.787], [8.693, 9.776, 13.774], [8.537, 2.486, 18.73], [2.37, 5.523, 15.948], [6.3, 3.99, 14.118], [2.387, 2.962, 18.785], [8.411, 0.187, 12.044], [5.736, 8.918, 14.62], [1.362, 8.13, 15.323], [10.038, 8.976, 14.854], [8.404, 3.167, 16.909], [7.121, 6.569, 14.131], [5.684, 6.917, 17.468], [8.638, 4.595, 13.086], [10.254, 8.527, 20.416], [4.012, 6.457, 16.591]]}, "structure_after_r2SCAN": {"cell_angstrom": [10.5, 10.5, 30.0], "elements": "O Si O Si O O O O O O Si O Si O O O O Si O Si O O O Si O O Si O O O O Si Si Si O O Si O Si O O O O O O O Si Si Si O Si O Si Si O Si O O O O Si O Si Si O O O O O O Si O O Hf O O Hf Hf Hf Hf O Hf O O Hf O Hf Hf Hf Hf O Hf O O O Hf O O Hf Hf O O O O O O O O O O O Hf Hf O O O O O Hf O Hf Hf O Hf Hf O O O Hf O O O O O O O Hf O O O O O O O O O Ta O O O O Al Ta Al O O O O O O Ta O O Ta Ta O O O O Ta", "tags": "01110011101001001010010001100110000011100011000111010000011110111111101121121222211212222111122112211222212212121121222121121112222112111112121111111111111111111111111111", "positions_angstrom": [[3.092, 1.121, 7.859], [0.475, 8.425, 11.728], [5.407, 6.203, 9.896], [5.6, 7.69, 10.547], [2.183, 6.984, 6.067], [3.866, 6.94, 8.108], [1.616, 2.246, 9.775], [0.136, 7.142, 10.798], [5.296, 2.193, 12.399], [9.058, 6.115, 8.777], [3.125, 9.587, 10.713], [5.565, 9.463, 7.7], [1.804, 0.98, 8.824], [10.387, 2.921, 11.639], [3.583, 2.873, 6.044], [0.832, 9.074, 6.706], [8.663, 1.166, 10.336], [8.568, 6.41, 7.266], [2.086, 10.085, 9.578], [7.041, 9.083, 8.262], [3.903, 4.361, 8.342], [0.202, 7.985, 13.293], [1.005, 6.893, 8.379], [4.42, 4.039, 6.827], [9.868, 6.897, 6.377], [5.863, 7.615, 12.166], [5.517, 1.123, 11.274], [9.535, 0.22, 5.698], [8.294, 2.97, 8.327], [0.486, 4.681, 9.822], [4.169, 8.424, 10.365], [8.001, 0.454, 6.23], [0.483, 0.132, 6.432], [3.167, 1.306, 6.253], [6.786, 10.088, 5.493], [8.024, 4.979, 6.644], [3.03, 5.193, 11.858], [4.544, 4.965, 12.209], [8.929, 3.359, 12.143], [7.524, 7.674, 7.508], [7.779, 2.079, 6.052], [0.487, 0.898, 7.879], [6.786, 8.6, 9.814], [8.496, 1.978, 12.916], [7.997, 10.326, 7.76], [5.934, 3.531, 7.034], [3.774, 6.914, 6.464], [7.743, 2.389, 9.777], [1.059, 3.435, 10.691], [2.034, 8.959, 11.772], [7.532, 3.424, 6.976], [2.284, 6.15, 12.933], [3.947, 5.738, 9.215], [5.308, 9.598, 6.103], [4.627, 8.132, 5.752], [0.841, 7.464, 6.855], [4.285, 0.281, 5.686], [6.198, 1.8, 9.908], [4.093, 0.349, 11.074], [9.924, 9.61, 11.396], [0.706, 1.691, 16.203], [4.343, 5.45, 5.999], [0.037, 6.199, 9.476], [6.058, 7.496, 13.762], [7.94, 3.596, 10.871], [9.772, 2.367, 15.736], [2.228, 3.805, 11.732], [2.859, 5.852, 10.374], [0.641, 1.522, 17.78], [1.712, 0.873, 5.621], [7.889, 5.172, 14.068], [0.648, 0.284, 15.395], [4.163, 3.393, 22.488], [6.936, 8.636, 18.934], [10.814, 1.512, 20.31], [9.363, 8.64, 24.443], [9.536, 6.394, 17.051], [10.66, 3.388, 24.071], [2.749, 8.641, 22.97], [5.412, 3.389, 24.073], [6.884, 10.389, 22.681], [7.063, 1.717, 19.054], [8.46, 7.411, 18.58], [9.412, 6.888, 22.485], [9.572, 10.426, 20.423], [9.363, 1.642, 24.443], [10.66, 6.888, 24.071], [10.661, 10.388, 24.072], [7.997, 1.639, 22.967], [1.634, 5.041, 18.382], [3.358, 6.453, 18.448], [4.141, 3.242, 20.317], [5.981, 3.63, 19.556], [9.412, 10.388, 22.486], [4.114, 8.642, 24.446], [6.378, 5.294, 18.504], [8.345, 4.914, 15.627], [4.114, 5.146, 24.447], [2.748, 5.142, 22.971], [4.083, 7.024, 20.3], [0.346, 6.612, 18.641], [1.304, 5.139, 24.493], [4.114, 1.642, 24.446], [9.364, 5.141, 24.444], [1.635, 6.891, 22.682], [3.98, 8.53, 16.498], [9.414, 3.389, 22.485], [6.557, 8.638, 24.491], [10.587, 4.507, 17.227], [6.885, 3.388, 22.682], [1.985, 2.589, 15.833], [5.411, 10.388, 24.072], [3.855, 2.907, 16.269], [8.052, 8.574, 20.816], [6.556, 1.639, 24.494], [8.219, 5.072, 17.96], [1.634, 3.389, 22.684], [1.635, 10.391, 22.683], [7.998, 5.139, 22.968], [2.923, 8.572, 20.905], [2.747, 1.64, 22.971], [9.539, 7.123, 20.283], [2.737, 10.7, 18.797], [7.997, 8.64, 22.968], [3.86, 10.321, 20.272], [3.36, 5.094, 20.752], [5.297, 1.27, 19.885], [4.163, 10.39, 22.487], [5.411, 6.888, 24.071], [6.884, 6.889, 22.68], [4.163, 6.892, 22.487], [8.678, 5.169, 20.768], [8.07, 10.425, 19.02], [1.306, 8.639, 24.495], [8.162, 1.741, 20.862], [2.882, 1.728, 20.846], [9.673, 3.394, 20.448], [4.941, 4.732, 17.074], [0.838, 4.286, 19.983], [1.306, 1.638, 24.495], [4.189, 3.607, 14.612], [6.556, 5.138, 24.493], [5.116, 8.846, 19.703], [10.466, 6.133, 15.19], [6.004, 6.509, 19.986], [4.485, 1.029, 15.945], [1.569, 6.671, 14.598], [7.033, 2.514, 17.096], [6.354, 9.871, 17.348], [4.954, 6.697, 14.718], [9.412, 8.336, 16.219], [1.744, 1.605, 19.138], [5.18, 9.816, 15.966], [5.184, 3.7, 13.191], [6.668, 0.034, 11.827], [8.93, 9.962, 13.815], [8.873, 2.795, 18.702], [2.569, 5.833, 16.052], [6.705, 4.189, 13.792], [2.92, 3.172, 18.581], [8.512, 0.284, 12.057], [5.984, 9.01, 14.433], [1.653, 8.387, 15.23], [10.3, 9.198, 14.869], [8.698, 3.399, 16.853], [7.494, 6.76, 14.002], [5.997, 7.093, 17.452], [9.059, 4.713, 13.031], [10.602, 8.797, 20.363], [4.35, 6.571, 16.558]]}, "run_times": ["melt and quench of 2 cells with the learned potential PET-MAD, 64 runs (170 atoms): 2,696 to 5,265 s each on 4 vCPUs (AMD EPYC, Intel Xeon).", "r²SCAN relaxation, 128 runs (170 atoms): 122 to 1,030 s each on 16 vCPUs (AMD EPYC, Intel Xeon).", "HSE06 single point, 4 runs (170 atoms): 577 to 1,175 s each on 16 vCPUs (Intel Xeon)."]}